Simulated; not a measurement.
{"formula": "CsInSnCl6", "space_group": "P312", "property": "refractive index and optical absorption", "method": {"name": "r²SCAN+rVV10 by independent particles, moved to HSE06's gap, without excitons, local fields, phonons or spin–orbit coupling", "program": "dft", "known_error": "In our tests on 54 crystals with direct gaps over 1.2 eV, it missed the refractive index measured below the gap by 3% on average, while Abbe numbers were about a quarter too high, and absorption near the edge was often only half the measured."}, "notes": ["The onsets share the error of HSE06's gap. In our tests on 31 oxides and halides of Zn, Cd, Ga, In, Ge, Sn or Sb, HSE06's gap was nearly always narrower than the measured one, by 0.55 eV on average.", "Coordinates of k are in the reciprocal axes of the conventional cell.", "The remaining notes are on the crystal's structure and ground state.", "The gap of a halide in r²SCAN+rVV10 is typically 25 to 35% too narrow, by our tests."], "structure": {"cell": {"a": 7.057, "c": 7.396}, "sites": [["Cs", "1a", 0, 0, 0], ["In", "1d", "1/3", "2/3", 0.5], ["Sn", "1f", "2/3", "1/3", 0.5], ["Cl", "6l", 0.033, 0.3869, 0.299]], "relaxed_in": "r²SCAN+rVV10", "starting_structure": "a calculated one from the Alexandria database"}, "values": {"refractive_index_at_long_wavelengths": 1.76, "electronic_permittivity": 3.09, "refractive_index_at_589_nm": 1.8, "refractive_index_at_589_nm_by_polarisation": {"across c": 1.81, "along c": 1.78}, "birefringence_at_long_wavelengths": 0.034, "birefringence_at_589_nm": 0.037, "abbe_number": 24, "onset_of_direct_absorption_at_1_per_μm_eV": 4.04, "onset_above_band_gap_eV": 0.25, "onset_of_direct_absorption_at_10_per_μm_eV": 4.86, "direct_absorption_at_589_nm_per_μm": 0, "efficiency_of_an_ideal_solar_cell_0.5_μm_thick_by_direct_absorption_percent": 0.0}, "ground_state": {"method": "r²SCAN+rVV10", "program": "dft", "energy_above_hull_meV_per_atom": 67, "magnetic_order": "none"}, "notes_on_the_results": {"notes": ["Every transition is moved up by 0.68 eV, which makes the least direct gap 4.04 eV, as in HSE06. The band gap in HSE06 is 3.79 eV, and without phonons nothing is absorbed between the two.", "The transition across r²SCAN+rVV10's least direct gap, at a point near k = (0.08, 0.08, 0), is weak: its Kane energy 2|p|²/m is 0.08 eV, as a mean over polarisations (0.13 across c and 0.00 along c). The first transition at that point whose mean Kane energy is 1 eV or more lies 1.65 eV higher.", "The polarisations' onsets lie close together: their spread, from where one reaches 1 per μm to where all do, is 0.04 eV.", "Up to 11 eV, the mean ε₂, smoothed by 0.1 eV, has 6 peaks, of which the lowest in energy and the most prominent are 2.5 at 5.0 eV, 4.3 at 5.5 eV, 4.8 at 7.1 eV and 5.5 at 7.6 eV."]}, "run_times": {"this_property": ["HSE06 single point with band energies (9 atoms, 3×3×3 k-mesh, bands at 6 k-points): 46 s on 16 vCPUs (Intel Xeon).", "r²SCAN+rVV10 single point with independent-particle optics (9 atoms, 4×4×4 k-mesh, 94 bands, k·p interpolation between the k-points): 30 s on 4 vCPUs (AMD EPYC).", "r²SCAN+rVV10 single point with independent-particle optics (9 atoms, 4×4×4 k-mesh, 1 k-point for the optics, 23 empty bands): 22 s on 4 vCPUs (AMD EPYC).", "Together these used 16 vCPU-minutes."]}}